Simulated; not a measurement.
{"formula": "InPuBr5", "space_group": "P-1", "property": "a calculation that gave no result", "of": {"calculation": "an absorption spectrum", "settings": {"gap": "HSE06", "wavelength": 589, "thickness": 500}}, "method": {"name": "an absorption spectrum, for the crystal as relaxed in r²SCAN+rVV10", "program": "dft"}, "notes": ["The remaining notes are on the crystal's structure and ground state.", "A partly filled 5f shell has several states in r²SCAN, and a calculation can end in one that is up to 0.1 eV per atom above the lowest, with another gap and another ranking of the magnetic orders. An order of the 5f electrons can distort a crystal far more here than it really does: in our tests it strained a cubic one by 3.5%.", "r²SCAN+rVV10 can choose the wrong magnetic order, or give one to a crystal that really has none."], "caution": "The crystal's structure or ground state is in some doubt; see the notes after the results.", "structure": {"cell": {"a": 6.831, "b": 7.07, "c": 10.422, "alpha": 98.91, "beta": 108.28, "gamma": 92.38}, "sites": [["In", "2i", 0.4185, 0.4773, 0.2949], ["Pu", "1a", 0, 0, 0], ["Pu", "1b", 0, 0, 0.5], ["Br", "2i", 0.0263, 0.1913, 0.2757], ["Br", "2i", 0.1916, 0.6954, 0.1121], ["Br", "2i", 0.2216, 0.3282, 0.6976], ["Br", "2i", 0.3533, 0.7778, 0.516], ["Br", "2i", 0.4033, 0.2059, 0.0737]], "relaxed_in": "r²SCAN+rVV10", "starting_structure": "a guess, made by putting other elements into a known structure and scaling its cell"}, "ground_state": {"method": "r²SCAN+rVV10", "program": "dft", "energy_above_hull_meV_per_atom": 159, "magnetic_order": "antiferromagnetic", "kind_of_order_is_decided_in_this_method": false}, "notes_on_the_results": {"notes": ["The electrons settled in another state when the spectrum was calculated.", "The remaining notes are on the crystal's structure and ground state.", "The crystal's relaxation began in space group C2/c with 14 atoms in the primitive cell, and didn't keep that symmetry.", "The ground state's moments on plutonium are the spins alone, without the orbital moments that spin–orbit coupling brings. The real moments on plutonium, and their order, may be quite different, or they may vanish.", "The magnetic order is undecided, since the lowest states are too close to rank with confidence.", "Against the structure on which the magnetic orders were first compared, the lowest one's relaxation strains the crystal by up to 6.8% and shifts atoms by up to 0.99 Å.", "In r²SCAN+rVV10, a gap as narrow as this crystal's is often half the real one, or less."]}, "run_times": {"this_calculation": ["r²SCAN+rVV10 single point with independent-particle optics (28 atoms, 120 k-points, 1 k-point for the optics, 85 empty bands, spin-polarised): 10 min on 16 vCPUs (AMD EPYC)."]}}